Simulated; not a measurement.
{"formula": "Sc5TiN6", "space_group": "C2/m", "property": "surface energy and work function", "of": {"face": "(1 3 1)", "termination": "Sc5TiN6, with Sc5TiN6 at 2.22 Å beneath it as cut"}, "method": {"name": "r²SCAN on a slab", "program": "dft", "known_error": "In our r²SCAN tests, work functions were 0.2 eV too low on average and up to 0.7 (37 faces of 16 crystals), and five elements' mean surface energies within 21% of measurement; compounds' are untested."}, "notes": ["The surface stress is rough: in our test on one face of a metal, it went from 0.8 to 1.9 N/m with the mesh and the thickness.", "The cut breaks 27.0 Sc–Sc (3.13 to 3.15 Å), 16.9 Sc–N (2.22 to 2.29 Å), 13.5 Sc–Ti (3.14 Å) and 3.4 Ti–N (2.16 Å) bonds per nm², for the two new faces together.", "The slab is bare and stoichiometric. A learned potential (PET-OMat) chose its cut and starting positions, from which r²SCAN relaxed it. A reconstruction may have been missed, and no other thickness was tried."], "values": {"surface_energy_J_per_m2": 1.38, "work_function_eV": 2.55, "tensile_surface_stress_averaged_over_directions_N_per_m": 3.1, "outer_atoms_move_out_from_slab_middle_A": {"N": -0.03, "Sc": -0.05, "Ti": -0.2}}, "structure": {"cell": {"a": 5.443, "b": 9.426, "c": 5.442, "beta": 109.5}, "sites": [["Sc", "2a", 0, 0, 0], ["Sc", "4g", 0, 0.3338, 0], ["Sc", "4h", 0, 0.1666, 0.5], ["Ti", "2d", 0, 0.5, 0.5], ["N", "4i", 0.2579, 0, 0.7439], ["N", "8j", 0.2431, 0.3382, 0.7441]], "relaxed_in": "r²SCAN", "starting_structure": "a calculated one from the Alexandria database", "slab": {"atoms": 60, "thickness_A": 11.1, "surface_cell": {"a": 7.02, "b": 8.89, "gamma": 71.6}}}, "ground_state": {"method": "r²SCAN", "program": "dft", "energy_above_hull_meV_per_atom": 0, "magnetic_order": "none"}, "run_times": {"this_property": ["The learned potential PET-OMat, first guess at the structure, which DFT may not use (12 atoms): 7 s on 4 vCPUs (AMD EPYC).", "The learned potential PET-OMat, screening and relaxations of candidate slabs, 3 runs (at most 112 atoms): from 23 s (1 face) to 5.8 min (17 faces) on 16 vCPUs, summing to 6.9 min.", "r²SCAN relaxation in a fixed cell, 3 runs (cell with vacuum, 5 steps): from 36 s (36 atoms, 49 k-points) to 51 s (60 atoms, 30 k-points) on 16 vCPUs (AMD EPYC), summing to 2.2 min.", "r²SCAN single point, 6 runs: from 28 s (12 atoms, 1,400 k-points) to 56 s (60 atoms, 56 k-points, cell with vacuum) on 16 vCPUs (AMD EPYC), summing to 4.2 min.", "Together these used 3.6 vCPU-hours.", "These runs were for 3 cuts of its faces together."]}}